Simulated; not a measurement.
{"formula": "In3AlN4", "space_group": "Cm", "property": "point defect", "of": {"defect": "interstitial H"}, "method": {"name": "DD-RSH-CAM supercell at one k-point, with the atoms held where r²SCAN left them after a search in PBEsol, and corrected for its size", "program": "VASP 6.6.1, with our DFT code for the band gap and the permittivities, and pydefect 0.10.1 for the correction", "known_error": "Hydrogen's levels were 0.13 eV from measured ones on average in eight semiconductors."}, "notes": ["Charges from +1 to −1 were calculated, in a supercell of 72 atoms whose images lie 10.3 Å apart. There, at one mean-value k-point, away from Γ, VASP relaxed twelve defect structures with PBEsol, and then, with r²SCAN, the best at each charge that the defect held. A relaxation stops, often at its first step in the second functional, once it is predicted to gain under 4 meV more in the first or 8 meV in the second, and that gain is counted. One that runs out of steps may have up to 50 meV left. The size correction (after Kumagai and Oba) uses a static permittivity of 11.2 to 12.2 by axis.", "Only its likeliest places were calculated, so a lower one may have been missed. Only the nearest neighbours are listed, so longer bonds may be left out.", "A shallow level's depth isn't the hybrid's own, since the model takes its mass and permittivity from the study in r²SCAN."], "caution": "Some of these results are doubtful; see the notes after them.", "structure": {"cell": {"a": 12.596, "b": 3.421, "c": 5.952, "beta": 117.86}, "sites": [["In", "2a", 0, 0, 0], ["In", "2a", 0.2424, 0, 0.9055], ["In", "2a", 0.4867, 0, 0.4897], ["Al", "2a", 0.7442, 0, 0.4169], ["N", "2a", 0.1964, 0, 0.2227], ["N", "2a", 0.4326, 0, 0.0973], ["N", "2a", 0.6818, 0, 0.6555], ["N", "2a", 0.9157, 0, 0.5901]], "relaxed_in": "r²SCAN", "starting_structure": "an ordered model of a disordered alloy, made by putting other elements into a structure from the Materials Project or the Crystallography Open Database and relaxing it with the learned potential PET-OMat"}, "values": {"host_band_gap_eV": 1.53, "stable_charges": [1, 0], "transition_levels": [{"charges": "+1/0", "above_valence_band_eV": 1.52, "below_conduction_band_eV": 0.01, "kind": "shallow donor"}]}, "ground_state": {"method": "r²SCAN", "program": "our DFT code", "energy_above_hull_meV_per_atom": 69, "magnetic_order": "none"}, "notes_on_the_results": {"notes": ["VASP then ran DD-RSH-CAM on two of the defect's structures and on the perfect cell, with the atoms held. Those are the states that were stable in r²SCAN or might become so, and the hybrid hasn't tested any other charge. The valence-band top is the perfect cell's highest level, moved by r²SCAN's step from its k-point to the true top, and the gap of 1.5 eV is DD-RSH-CAM's by our DFT code. DD-RSH-CAM's share of exact exchange falls from 100% at short range to 15% at long range, which is the inverse of the crystal's electronic permittivity, and is half way between at 0.4 Å.", "As the Fermi level rises through the gap, the defect's charge goes from +1 to 0. (+1/0) is shallow: no deeper state of its electron was found, and a hydrogen-like model with a calculated band mass of 0.13 free-electron masses binds it by roughly 0.013 eV. No negative state was found to be stable in the gap.", "Counting from the valence-band top, the study from r²SCAN's energies, in HSE06's gap of 1.4 eV, has (+1/0) shallow, about 0.013 eV from the conduction-band bottom by a hydrogen-like model.", "At a charge of +1, it has 1 N at 1.04 Å.", "In DD-RSH-CAM some of the charge is in a band at a charge of 0, so that state is left out.", "These further numbers aren't settled. A state at a charge of 0 isn't counted, since some of the charge is in a band. If it is counted, then by DD-RSH-CAM's own states, at +1 and 0, (+1/0) lies 0.76 eV inside the conduction band. The energy of so spread an electron depends on the cell. At its one k-point, the perfect crystal's lowest empty level lies 1.19 eV above the conduction-band bottom, and the electron gains up to 0.27 eV by exchange with itself.", "The remaining notes are on the crystal's structure and ground state.", "At its size, the gap in r²SCAN is typically 20 to 40% too narrow, by our tests, and can be under half the real one."]}, "run_times": {"this_property": ["Our DFT code, r²SCAN DFPT permittivity and Born charges with their ground state (8 atoms, 384 k-points, 384-point k-mesh for the density and further k-points of its own for the field's response): 72 s on 16 vCPUs (AMD EPYC).", "Our DFT code, RPA@r²SCAN dielectric matrix at one q-point with its ground state (8 atoms, 6 k-points, 1,018 empty bands, 150 eV screening cutoff): 17 s on 16 vCPUs (AMD EPYC).", "Our DFT code, DD-RSH-CAM single point (8 atoms, 135 k-points): 40 s on 16 vCPUs (AMD EPYC).", "Our DFT code, r²SCAN single point (8 atoms, 80 k-points): 5 s on 4 vCPUs (AMD EPYC).", "Our DFT code, HSE06 single point (8 atoms, 135 k-points): 39 s on 16 vCPUs (AMD EPYC).", "Our DFT code, r²SCAN single point with band energies (8 atoms, 225 k-points, bands at 4 k-points): 9 s on 4 vCPUs (AMD EPYC).", "Our DFT code, r²SCAN DFPT Γ-point phonons, permittivity and Born charges with their ground state (8 atoms, 384 k-points, 384-point k-mesh for the density and further k-points of its own for the field's response): 61 s on 16 vCPUs (AMD EPYC).", "pydefect, finite-size charge corrections, 13 runs: 2 s each on 4 vCPUs (Intel Xeon), summing to 26 s.", "Its runs, timed or not, include those on the perfect crystal, and the semilocal search for the defect's structures."]}}